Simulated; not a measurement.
{"formula": "Ba2AlSbO6", "space_group": "Fm-3m", "property": "band gap under pressure", "method": {"name": "r²SCAN, from cells of slightly less and more volume with the shape and atoms relaxed, at 0 K", "program": "dft", "known_error": "In our tests of r²SCAN on nine mostly stiff crystals without moments, the gap's dE/d ln V was on average 1.0 eV from the measured one and its dE/dP 7 meV per GPa, though a soft crystal's error per GPa can be many times that."}, "notes": ["The slopes leave out spin–orbit coupling, which can change them.", "The remaining notes are on the crystal's structure and ground state.", "The gap in r²SCAN is typically 20 to 30% too narrow, by our tests."], "structure": {"cell": {"a": 7.971}, "sites": [["Ba", "8c", 0.25, 0.25, 0.25], ["Al", "4a", 0, 0, 0], ["Sb", "4b", 0.5, 0.5, 0.5], ["O", "24e", 0.2477, 0, 0]], "relaxed_in": "r²SCAN", "starting_structure": "a calculated one from the Alexandria database"}, "values": {"gap_slope_with_pressure_meV_per_GPa": 67.0, "gap_slope_with_log_volume_eV": -11.1, "least_direct_gap_slope_with_log_volume_eV": -11.1, "hydrostatic_bulk_modulus_GPa": 166}, "ground_state": {"method": "r²SCAN", "program": "dft", "energy_above_hull_meV_per_atom": 14, "band_gap_eV": 2.3, "band_gap_with_spin_orbit_eV": 2.3, "magnetic_order": "none"}, "notes_on_the_results": {"notes": ["With 2% less and more volume (steps of 0.02 in ln V), and the shape and atoms relaxed, the pressure changes by +3.47 and −3.17 GPa, which is a bulk modulus of 166 GPa.", "The r²SCAN gap changes by +225 meV when squeezed and by −220 meV when stretched, so dE/d ln V is −11.12 eV and dE/dP is 67.0 meV per GPa.", "The gap stays direct, so the least direct gap has nearly the same slope.", "The remaining notes are on the crystal's structure and ground state.", "Another structure of this formula, one from our own calculations in space group R-3m, lies 9 meV per atom below the crystal."]}, "run_times": {"this_property": ["r²SCAN relaxation in a fixed cell, 3 runs (10 atoms, 7×7×7 k-mesh): from 10 s (1 step) to 15 s (3 steps) on 4 vCPUs (AMD EPYC), summing to 39 s.", "r²SCAN single point with band energies, 3 runs (10 atoms, 4×4×4 k-mesh): from 6 s (bands at 20 k-points) to 6 s (bands at 22 k-points) on 4 vCPUs (AMD EPYC), summing to 18 s.", "Together these used 3.8 vCPU-minutes."]}}